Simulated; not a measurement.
{"formula": "YScCu2Si2", "space_group": "P-3m1", "property": "plasma frequency and Fermi velocity", "method": {"name": "r²SCAN", "program": "The DFT code and BoltzTraP2 26.3.1", "known_error": "In our tests on 28 metals, its plasma frequencies missed the measured ones by 13% in the median and were mostly too high, most of all in the magnets Fe and FeSn, at 1.7 and 2.6 times the measured."}, "notes": ["BoltzTraP2 interpolated the bands from 1700 irreducible k-points. The sums over the Fermi surface are at 300 K, without spin–orbit coupling. The plasma frequency is Drude's, unscreened. All electrons are taken to have one mean free path λ, which isn't calculated. Correlations that make electrons heavier are left out."], "values": {"plasma_frequency_eV": 3.15, "rms_fermi_velocity_1e5_m_per_s": 4.4, "resistivity_times_mean_free_path_1e-16_ohm_m2": 24.4, "lowest_plasma_frequency_eV": 2.19, "highest_plasma_frequency_eV": 3.53, "resistivity_times_mean_free_path_along_best_axis_1e-16_ohm_m2": 19.9, "resistivity_times_mean_free_path_along_worst_axis_1e-16_ohm_m2": 44.5}, "structure": {"cell": {"a": 4.076, "c": 7.153}, "sites": [["Y", "1a", 0, 0, 0], ["Sc", "1b", 0, 0, 0.5], ["Cu", "2d", "1/3", "2/3", 0.2816], ["Si", "2d", "1/3", "2/3", 0.7326]], "relaxed_in": "r²SCAN", "starting_structure": "a calculated one from the Alexandria database"}, "ground_state": {"method": "r²SCAN", "program": "dft", "energy_above_hull_meV_per_atom": 14, "magnetic_order": "none"}, "notes_on_the_results": {"notes": ["The plasma frequency is 3.53 eV in the ab plane and 2.19 along c, with a root mean square of 3.15. On their own k-mesh, these sums have 0.34 states per eV and atom at the Fermi level.", "The resistivity times λ is 19.9 × 10⁻¹⁶ Ω m² in the ab plane and 44.5 along c, with a harmonic mean of 24.4."]}, "run_times": {"this_property": ["r²SCAN single point with band energies, 5 runs (6 atoms, 450 k-points): from 14 s (bands at 101 k-points) to 23 s (bands at 320 k-points) on 4 vCPUs (AMD EPYC), summing to 91 s.", "r²SCAN single point with band energies, 2 runs (6 atoms, 450 k-points): 11 s (bands at 608 k-points) and 21 s (bands at 1,700 k-points) on 16 vCPUs (AMD EPYC).", "BoltzTraP2, band interpolation and Boltzmann transport, 4 runs (6 atoms): from 4 s (5 bands, 101 irreducible k-points) to 23 s (6 bands, 1,700 irreducible k-points) on 4 vCPUs (AMD EPYC), summing to 39 s.", "Together these used 17 vCPU-minutes."]}}